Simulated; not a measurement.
{"formula": "Ca4Al6CrO16", "space_group": "I-4", "property": "lattice thermal conductivity", "of": {"temperature_K": 300}, "method": {"name": "harmonic phonons by finite displacements in r²SCAN", "program": "Our DFT code for the forces and phonopy 4.13 for the interpolation, with our own scripts for the force constants and sums", "known_error": "In our tests of r²SCAN, 11 of 136 crystals with a measured structure had an imaginary mode, and in 7 crystals whose lowest mode was at 20i to 73i cm⁻¹, VASP's lay within 9 cm⁻¹ of it."}, "notes": ["Wavevectors q are in the reciprocal axes of the conventional cell.", "The remaining notes are on the crystal's structure and ground state.", "In a chromate or an alkali metal's vanadate, the gap in r²SCAN can be too wide, as four were by 15 to 23% in our tests."], "caution": "Some of these results are doubtful; see the notes after them.", "structure": {"cell": {"a": 9.233, "c": 9.385}, "sites": [["Ca", "8g", 0.2078, 0.2608, 0.0246], ["Al", "2a", 0, 0, 0], ["Al", "2b", 0, 0, 0.5], ["Al", "8g", 0.0142, 0.2482, 0.7449], ["Cr", "2c", 0, 0.5, 0.25], ["O", "8g", -0.0135, 0.6446, 0.1493], ["O", "8g", 0.0229, 0.8419, 0.9042], ["O", "8g", 0.0692, 0.1484, 0.5963], ["O", "8g", 0.1481, 0.6647, 0.7039]], "relaxed_in": "r²SCAN", "starting_structure": "a calculated one from the Materials Project"}, "values": {"conductivity_W_per_m_K": null}, "ground_state": {"method": "r²SCAN", "program": "our DFT code", "energy_above_hull_meV_per_atom": 22, "magnetic_order": "none"}, "notes_on_the_results": {"notes": ["No conductivity was calculated, since the Boltzmann equation needs every phonon to be real.", "There are imaginary modes at 3 of the 4 wavevectors that were calculated. The lowest calculated mode is 39i cm⁻¹ at q = (1/2, 1/2, 0). It has 43% of its kinetic energy on O, 40% on Ca and 14% on Cr. O moves furthest. So the crystal would distort at 0 K, unless zero-point motion prevents it. Heat can make such a structure stable, which harmonic phonons can't show."]}, "run_times": {"this_property": ["Our DFT code, r²SCAN single point (27 atoms, 32 k-points): 25 s on 4 vCPUs (AMD EPYC).", "Our DFT code, r²SCAN single point, 185 runs: from 8 s (27 atoms, 32 k-points) to 25 s (54 atoms, 16 k-points) on 16 vCPUs (AMD EPYC), summing to 51 min.", "Our DFT code, r²SCAN DFPT permittivity and Born charges with their ground state (27 atoms, 3×3×3 k-mesh, further k-points of its own for the field's response): 20 s on 16 vCPUs (AMD EPYC).", "phonopy, phonon spectrum and thermal properties from given force constants (27 atoms): 6 s on 4 vCPUs (AMD EPYC).", "phonopy, phonon density of states from given force constants (27 atoms): 3 s on 4 vCPUs (AMD EPYC).", "Together these used 14 vCPU-hours."]}}